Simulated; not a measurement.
{"formula": "Ca4Ir7Sb6", "space_group": "Im-3m", "property": "phonon-limited electrical resistivity", "method": {"name": "Harmonic phonons and their coupling to the electrons by linear response in r²SCAN, without spin–orbit coupling, and then the Boltzmann equation, whose result our own script scales to the converged plasma energy", "program": "dft", "known_error": "In our tests it gave 0.35 to 1.6 times the measured resistivities of 37 compounds, and typically 0.85 times."}, "notes": ["The mesh of phonons stands for a supercell 15 Å wide. The electrons' smearing of 0.4 eV, with which the phonons were calculated, can hide a weak charge-density wave. For the sums over the Fermi surface, the phonons and their coupling were interpolated onto a much denser mesh.", "The wire is a square one along an edge of the cubic cell, whose walls scatter every electron diffusely. Wires in other directions may differ: in our two tests on cubic metals, they gave up to 7% more in NiAl, and about twice as much in ReO₃.", "In our tests on 20 superconductors, λ in r²SCAN was typically 1.5 times the value inferred from experiment."], "caution": "Some of these results are doubtful; see the notes after them.", "values": {"resistivity_300K_microohm_cm": 97, "resistivity_rise_300K_percent_per_K": 0.35, "resistivity_77K_microohm_cm": 18, "resistivity_of_8nm_wire_along_best_of_three_axes_300K_microohm_cm": 140, "current_weighted_mean_free_path_300K_nm": 4.6, "drude_lifetime_300K_fs": 13, "electronic_thermal_conductivity_by_wiedemann_franz_300K_W_per_m_K": 7.6, "plasma_energy_eV": 2.0, "root_mean_square_fermi_speed_1e6_m_per_s": 0.26, "states_of_both_spins_at_fermi_level_per_eV_per_atom": 0.46, "electron_phonon_coupling_lambda": 0.39, "transport_electron_phonon_coupling": 0.38, "phonon_energy_below_which_half_of_the_transport_coupling_lies_meV": 12, "phonon_energy_below_which_half_of_the_resistivity_at_77K_lies_meV": 12}, "structure": {"cell": {"a": 8.726}, "sites": [["Ca", "8c", 0.25, 0.25, 0.25], ["Ir", "2a", 0, 0, 0], ["Ir", "12d", 0.25, 0, 0.5], ["Sb", "12e", 0.3183, 0, 0]], "relaxed_in": "r²SCAN", "starting_structure": "a guess, made by putting other elements into another crystal's structure, and relaxing or resizing it with learned potentials"}, "ground_state": {"method": "r²SCAN", "program": "dft", "energy_above_hull_meV_per_atom": 0, "magnetic_order": "none"}, "notes_on_the_results": {"notes": ["The density of states is averaged over much less than 0.1 eV, and a mean over that range differs from it.", "In μΩ cm, the resistivity is 1207 times the transport coupling, λ_tr, over the square of the plasma energy in eV, times 0.97 for how fully 300 K excites the phonons, and times 0.87 for the rest: the current favours the states that scatter least, and the bands change within kT of the Fermi level. The rise with temperature and the value at 77 K are by Ziman's formula, which at 77 K lay 10 to 80% above the full Boltzmann equation in our tests.", "The mean free path isn't scaled to the converged plasma energy, and its convergence with the mesh for the Fermi surface wasn't checked. With an eighth of the points on the mesh for the Fermi surface, the resistivity comes out 2% lower, and the wire's differs by 2%. The full mesh's density of states is within 3% of the converged one. The phonons' own mesh wasn't refined.", "The Fermi level lies on a narrow peak, where the density of states is 34% above its mean over about 0.2 eV either way. The smeared phonons don't feel that peak, and scattering would wash it out, so λ may be too high. Spin–orbit coupling is left out, which may matter with Ir."]}, "run_times": {"this_property": ["r²SCAN single point, 2 runs (17 atoms): 7 s (3×3×3 k-mesh) and 33 s (7×7×7 k-mesh) on 4 vCPUs (Intel Xeon).", "r²SCAN relaxation (17 atoms, 5×5×5 k-mesh, 2 steps): 8 s on 16 vCPUs (Intel Xeon).", "r²SCAN DFPT electron–phonon coupling with its ground state, Boltzmann resistivity and Eliashberg equations (17 atoms, 4×4×4 k-mesh, 2×2×2 q-mesh, 12×12×12 fine k- and q-mesh): 15 min on 60 vCPUs (Intel Xeon).", "Together these used 15 vCPU-hours."]}}